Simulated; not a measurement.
{"formula": "Ag8SnSe6", "space_group": "Pmn2_1", "property": "orbital make-up of the electronic states", "method": {"name": "r²SCAN, with Löwdin's projections of the states", "program": "our DFT code", "known_error": "In our tests on 61 crystals, our DFT code and VASP agreed within 0.05 eV on a centre and 1 point on a share nine times in ten, but another choice of orbitals often changes a share by 10 to 60% of itself, and typically moves a centre by 0.1 eV, or by 0.3 for an early metal's d and 0.7 for a metal's p."}, "notes": ["Our DFT code projects the states on free atoms' orbitals, made orthogonal by Löwdin's method, and our own script averages over energy, so counts and shares are approximate.", "A shell's centre is the mean energy of the middle 80% of its filled states, over all its element's atoms, and its marks are the means around their 10% and 90% points. Its count includes its share of the bonds, so a formally empty shell has one too.", "Energies are from the valence-band top, and states are counted down to −12 eV, or −17 for Sn 5s, Sn 5p and Se 4p. A shell may have gaps between its marks, so its centre is a mean and needn't be a level. Weight in a distant band can pull a mark far out, and the centre too.", "The shares of the highest filled and the lowest empty state are means over any states that are degenerate with them. Those within 0.3 eV can differ, since a flatter band nearby can outweigh that state.", "These states are calculated without spin–orbit coupling, which would split Se 4p and Sn 5p.", "The remaining notes are on the crystal's structure and ground state.", "r²SCAN puts Cu's and Ag's filled d levels too high, so such a compound's gap is typically 0.6 to 1.1 eV too narrow, and can close."], "caution": "Some of these results are doubtful; see the notes after them.", "values": {"filled_shells": {"Ag 4d": {"electrons_per_atom": 9.8, "centre_eV": -3.57, "lower_mark_eV": -4.7, "upper_mark_eV": -2.2}, "Sn 5s": {"electrons_per_atom": 1.3, "centre_eV": -8.37, "lower_mark_eV": -13.8, "upper_mark_eV": -5.2}, "Sn 5p": {"electrons_per_atom": 2.1, "centre_eV": null, "lower_mark_eV": null, "upper_mark_eV": -1.8}, "Se 4p": {"electrons_per_atom": 4.8, "centre_eV": -2.78, "lower_mark_eV": -5.2, "upper_mark_eV": -0.5}}, "shares_within_0.3_eV_of_the_valence_band_top_percent": {"Se 4p": 65, "Ag 4d": 28, "the rest": 6}, "shares_within_0.3_eV_of_the_conduction_band_bottom_percent": {"Se 4p": 27, "Sn 5s": 10, "Ag 4d": 8, "the rest": 55}, "shares_of_the_highest_filled_state_percent": {"Se 4p": 70, "Ag 4d": 27, "the rest": 3}, "shares_of_the_lowest_empty_state_percent": {"Se 4p": 20, "Sn 5s": 11, "Ag 4d": 8, "the rest": 61}}, "structure": {"cell": {"a": 8.057, "b": 7.843, "c": 11.028}, "sites": [["Ag", "2a", 0, 0.1224, 0], ["Ag", "2a", 0, 0.2096, 0.4288], ["Ag", "4b", 0.2181, 0.6663, 0.0978], ["Ag", "4b", 0.212, 0.612, 0.8244], ["Ag", "4b", 0.1921, 0.0338, 0.2226], ["Sn", "2a", 0, 0.7486, 0.475], ["Se", "2a", 0, 0.3128, 0.2031], ["Se", "2a", 0, 0.5007, 0.6225], ["Se", "2a", 0, 0.7915, 0.9561], ["Se", "2a", 0, 1.0051, 0.613], ["Se", "4b", 0.2405, 0.2538, 0.8479]], "relaxed_in": "r²SCAN", "starting_structure": "a measured one from the Crystallography Open Database"}, "ground_state": {"method": "r²SCAN", "program": "our DFT code", "energy_above_hull_meV_per_atom": 0, "magnetic_order": "none"}, "notes_on_the_results": {"notes": ["Part of Sn 5p lies far down, among the s bands, which pull its lower mark down to −13.0 eV, and can pull its centre too, which comes out at −5.43 eV, so neither is given as a value.", "At the conduction-band bottom the band is so light that few k-points lie near it, so the shares within 0.3 eV of it may be off by 10 points.", "The rest of the states lies in shells that aren't named, such as most elements' outer s, or in no orbital, as between the atoms. At the conduction-band bottom it is so large that the named shells are a poor description. Most metals' empty p shells aren't projected on, so their neighbours' counts and shares take in part of that weight.", "The remaining notes are on the crystal's structure and ground state.", "The crystal's relaxation moved far from the starting structure."]}, "run_times": {"this_property": ["Our DFT code, r²SCAN single point with density of states (30 atoms, 48 k-points, 245-point k-mesh for the density of states): 4.1 min on 16 vCPUs (AMD EPYC)."]}}